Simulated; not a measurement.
{"material": "PdGe on CdZnTe₂(001)", "family": "semiconductors under one contact", "design": {"semiconductor": "CdZnTe2", "face": "(001)", "contact": "PdGe"}, "name": "PdGe on CdZnTe₂(001)", "semiconductor": "CdZnTe2", "semiconductor_face": "(001)", "contact": "PdGe", "contact_structure": "MnP type", "contact_space_group": "Pnma", "spin": "none, so any magnetic order is left out", "terminating_element": null, "segregated_element": null, "method": "Periodic cells of alternating semiconductor and contact, each with two interfaces and its own orientation of the contact, which takes the strain. The learned potential PET-MAD chose each cell's endings and arrangement. Our DFT code then relaxed all but the semiconductor's middle in r²SCAN (PAW, 480 eV). A barrier joins r²SCAN's Fermi level to the bulk's HSE06 band edges through the electrostatic potential in that middle, with spin–orbit coupling in the valence edge. It and the interface energy are means of the cell's two interfaces. The interface energy is against the bulk semiconductor and the strained contact, whose strain energy is the learned potential's, at the chemical potentials given, which are in the middle of any range that is left free, and against the pure element for any added atoms. That with no reservoir has each cell at the potentials that favour it least, of those that the two crystals allow with the difference between the two mixed elements held as given. A relaxation has settled once its forces are under 0.12 eV/Å and the next step promises under 0.03 eV, or once they are under 0.35 eV/Å and two steps have gained under 0.03 eV.", "check_against_measurements": {"summary": "The calculated electron barriers were compared with 84 published values, for cleanly laid metals and a few silicides on 16 semiconductors, and their difference between two semiconductors under one contact was 0.42 eV off (root mean square), or 0.38 eV without two partly finished cases. Diamond, SiC, GaN and ZnO were then set aside, as their barriers had been 0.6 to 1.2 eV off in separate checks of changing the contact, and on the other eleven it was 0.30 eV off, against 0.58 eV for predicting none, with barriers that were 0.16 eV too low on average, and nearly 0.4 eV on ZnS, ZnTe and CdTe. The difference between two contacts on one III–V crystal was worse than predicting none, and so was that between two nitrides or other such compounds on Si or Ge. On Ge, counting a later comparison, six of the seven contacts that were calculated under 0.35 eV measure 0.49 to 0.60. The ordered alloys, InAs, GaSb, AlSb, AlP, BP, BAs, BeTe, CdSe, the polar faces of CdS, compound contacts on any of these but Si and Ge, hole barriers, interface energies and the effect of changing the face are unchecked.", "properties": {"electron barrier": {"bar": "missed, with an error in a change of 0.42 eV, against a bar of 0.40 and 1.50 for predicting no change, once two partly finished cases are counted", "least_change_taken_as_resolved": "0.45 eV"}}, "failed": {"a barrier's change between two contacts on one III–V crystal": "an error in a change of 0.22 eV, against a bar of 0.40 and 0.17 for predicting no change", "a barrier's change between two nitrides or other such compounds on Si or Ge": "an error in a change of 0.36 eV, against a bar of 0.40 and 0.26 for predicting no change"}}, "notes": ["with one cell, the barrier is that of the arrangement found, and another search could give a different one", "every interface is clean and at 0 K; the search lets the outer 3 to 4 Å of each crystal mix, which for a reactive metal can take up most or all of the contact, as that may be only 11 Å thick", "the search is short and can miss the lowest arrangement, and the barriers have no image lowering or band bending", "the k-mesh is shifted to leave out the zone's centre, so states at a band's very edge aren't sampled; a negative barrier means that the Fermi level lies in the band, and its size is rough", "VASP supplied the band edges' small steps from the k-mesh to the true extrema, and the spin–orbit shift", "the two mixed elements' chemical potentials differ as the energies of formation of CdTe and ZnTe do, or as nearly as the contact allows", "CdZnTe₂ is an ordered crystal, which stands for the alloy with equal parts", "a parent compound's calculated gap is 0.2 to 0.4 eV too narrow, so this crystal's is probably narrower than the real alloy's"], "caution": "Some of these results are doubtful; see the notes after them.", "electron_barrier_eV": 0.67, "hole_barrier_eV": 0.81, "hse06_band_gap_eV": 1.48, "interface_energy_J_per_m2": 0.48, "interface_energy_with_no_reservoir_J_per_m2": 1.04, "values_are": "means over the cells", "cells_without_a_result": 0, "barrier_standard_error_eV": 0.14, "barrier_standard_error_is": "from the 0.14 eV by which such a contact's cells usually scatter", "chemical_potentials_against_the_elements_eV": {"Cd": -0.56, "Zn": -0.56, "Te": -0.56, "Pd": -0.42, "Ge": -0.42}, "cells": [{"contact_face": "(110)", "contact_strains_percent": [0.6, -6.9], "area_angstrom2": 39.9, "formula": "Cd8Ge14Pd18Te18Zn8", "electron_barrier_eV": 0.67, "hole_barrier_eV": 0.81, "interface_energy_J_per_m2": 0.48, "k_mesh": [4, 4, 1], "largest_force_eV_per_angstrom": 0.059, "relaxation_settled": true, "thickest_mixed_layer_angstrom": 0.0, "contact_atoms": 32, "contact_atoms_over_3.6_angstrom_from_the_semiconductors": 24, "structure_from_the_learned_potential": {"lattice_angstrom": [[4.468, 4.468, 0.0], [-4.468, 4.468, 0.0], [2.801, 1.637, 40.411]], "species": ["Pd", "Pd", "Ge", "Ge", "Pd", "Pd", "Ge", "Pd", "Pd", "Te", "Te", "Cd", "Cd", "Te", "Te", "Zn", "Zn", "Te", "Te", "Cd", "Cd", "Te", "Te", "Zn", "Zn", "Te", "Te", "Cd", "Cd", "Te", "Te", "Zn", "Zn", "Te", "Te", "Cd", "Cd", "Te", "Te", "Zn", "Zn", "Te", "Te", "Pd", "Pd", "Ge", "Pd", "Pd", "Ge", "Ge", "Pd", "Pd", "Ge", "Ge", "Pd", "Pd", "Ge", "Ge", "Pd", "Pd", "Ge", "Ge", "Pd", "Pd", "Ge", "Ge"], "cartesian_positions_angstrom": [[-1.163, 1.321, -17.157], [-1.116, 5.858, -17.08], [-0.001, 8.112, -16.523], [1.114, 5.689, -16.026], [-2.194, 3.458, -15.573], [2.167, 3.472, -15.578], [0.015, 2.288, -15.067], [-0.017, 0.041, -14.192], [-0.02, 4.566, -14.189], [-2.252, 4.528, -12.789], [2.227, 4.542, -12.732], [2.241, 2.319, -11.033], [-2.228, 2.344, -11.021], [0.006, 2.226, -9.303], [0.0, 6.693, -9.302], [-0.001, -0.011, -7.83], [0.003, 4.456, -7.83], [2.234, 4.468, -6.376], [-2.234, 4.468, -6.376], [2.234, 2.234, -4.653], [2.234, 6.702, -4.653], [0.0, 6.702, -2.929], [0.0, 2.234, -2.929], [0.0, 0.0, -1.464], [0.0, 4.468, -1.464], [2.234, 4.468, 0.0], [-2.234, 4.468, 0.0], [2.234, 2.234, 1.724], [2.234, 6.702, 1.724], [0.0, 6.702, 3.447], [0.0, 2.234, 3.447], [0.0, 0.0, 4.912], [0.0, 4.468, 4.912], [2.234, 4.468, 6.376], [-2.234, 4.468, 6.376], [2.23, 2.235, 8.09], [2.236, 6.7, 8.091], [-0.003, 6.695, 9.824], [-0.001, 2.232, 9.831], [-4.412, 4.46, 11.268], [0.045, 4.469, 11.279], [2.268, 4.456, 12.729], [-2.213, 4.446, 12.774], [-2.17, 6.675, 14.18], [2.254, 6.679, 14.193], [0.034, 2.227, 15.084], [1.242, 4.378, 15.604], [-3.238, 4.493, 15.594], [-1.005, 7.783, 16.016], [1.421, 6.681, 16.534], [-0.84, 5.569, 17.1], [-0.911, 1.035, 17.18], [0.269, 3.393, 17.646], [-3.085, 5.337, 18.04], [2.522, 3.178, 18.652], [-1.951, 3.204, 18.675], [0.21, 6.504, 19.195], [2.68, 5.41, 19.675], [0.4, 4.252, 20.22], [-4.09, 4.28, 20.2], [1.532, 2.091, 20.752], [-1.842, 4.085, 21.232], [-0.67, 6.391, 21.746], [-0.699, 1.928, 21.773], [1.457, 5.251, 22.388], [3.988, 4.144, 22.779]]}, "structure_relaxed_in_r2scan": {"lattice_angstrom": [[4.468, 4.468, 0.0], [-4.468, 4.468, 0.0], [2.774, 1.634, 40.342]], "species": ["Pd", "Pd", "Ge", "Ge", "Pd", "Pd", "Ge", "Pd", "Pd", "Te", "Te", "Cd", "Cd", "Te", "Te", "Zn", "Zn", "Te", "Te", "Cd", "Cd", "Te", "Te", "Zn", "Zn", "Te", "Te", "Cd", "Cd", "Te", "Te", "Zn", "Zn", "Te", "Te", "Cd", "Cd", "Te", "Te", "Zn", "Zn", "Te", "Te", "Pd", "Pd", "Ge", "Pd", "Pd", "Ge", "Ge", "Pd", "Pd", "Ge", "Ge", "Pd", "Pd", "Ge", "Ge", "Pd", "Pd", "Ge", "Ge", "Pd", "Pd", "Ge", "Ge"], "cartesian_positions_angstrom": [[-1.15, 1.378, -17.109], [-1.127, 5.877, -17.064], [0.008, 8.141, -16.509], [1.096, 5.715, -16.047], [-2.187, 3.489, -15.543], [2.196, 3.506, -15.542], [0.045, 2.31, -15.035], [-0.019, 0.06, -14.176], [-0.004, 4.586, -14.175], [-2.241, 4.489, -12.825], [2.228, 4.499, -12.726], [2.229, 2.275, -11.038], [-2.244, 2.311, -11.034], [-0.005, 2.215, -9.304], [-0.008, 6.684, -9.305], [-0.004, -0.017, -7.84], [0.003, 4.449, -7.84], [2.234, 4.468, -6.376], [-2.234, 4.468, -6.376], [2.234, 2.234, -4.653], [2.234, 6.702, -4.653], [0.0, 6.702, -2.929], [0.0, 2.234, -2.929], [0.0, 0.0, -1.464], [0.0, 4.468, -1.464], [2.234, 4.468, 0.0], [-2.234, 4.468, 0.0], [2.234, 2.234, 1.724], [2.234, 6.702, 1.724], [0.0, 6.702, 3.447], [0.0, 2.234, 3.447], [0.0, 0.0, 4.912], [0.0, 4.468, 4.912], [2.234, 4.468, 6.376], [-2.234, 4.468, 6.376], [2.216, 2.236, 8.106], [2.219, 6.698, 8.106], [-0.019, 6.674, 9.837], [-0.019, 2.211, 9.838], [-4.43, 4.436, 11.297], [0.022, 4.445, 11.302], [2.237, 4.442, 12.741], [-2.242, 4.437, 12.824], [-2.137, 6.673, 14.186], [2.27, 6.661, 14.193], [0.058, 2.248, 15.059], [1.268, 4.397, 15.57], [-3.223, 4.482, 15.559], [-0.993, 7.754, 16.066], [1.439, 6.677, 16.535], [-0.829, 5.534, 17.092], [-0.859, 1.041, 17.138], [0.289, 3.384, 17.617], [-3.055, 5.338, 18.059], [2.553, 3.196, 18.621], [-1.919, 3.195, 18.684], [0.234, 6.523, 19.169], [2.704, 5.404, 19.647], [0.41, 4.259, 20.172], [-4.084, 4.285, 20.204], [1.528, 2.111, 20.725], [-1.821, 4.109, 21.207], [-0.683, 6.422, 21.693], [-0.682, 1.958, 21.751], [1.459, 5.285, 22.314], [3.968, 4.162, 22.755]]}}], "notes_on_the_results": {"notes": ["in cell 1 the two interfaces together are rich in the semiconductor's anions, as the search could choose among a face's endings and add atoms; a real contact with fewer to draw on could have another barrier", "the search could add or remove atoms at the chemical potentials given, as if from a reservoir, and the interface energy includes what that gained; had the two crystals been their only source, with pure elements left over or the alloy's proportions shifted, the same cells would give 1.04 J/m², or less if those elements reacted in turn", "along (001) this ordered alloy is a stack of pure planes, and the search tried only three of each face's four endings, so which parent compound's layer meets the contact, and a surplus of up to a plane, may come from that limit or from only a slight preference"]}, "run_times": ["structure search with the learned potential PET-MAD (66 atoms): 370 s on 16 vCPUs (AMD EPYC).", "r²SCAN relaxation in our DFT code (66 atoms): 49 s on 16 vCPUs (AMD EPYC).", "r²SCAN single point in our DFT code (66 atoms): 175 s on 16 vCPUs (AMD EPYC)."]}